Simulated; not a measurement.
{"formula": "MgTi4(PO4)6", "space_group": "R-3", "property": "Seebeck coefficient against doping and temperature", "of": {"carriers": "electrons"}, "method": {"name": "Boltzmann equation at a constant relaxation time, on HSE06's bands with spin–orbit coupling, as our own script fitted them to its levels and r²SCAN's", "program": "The DFT code and BoltzTraP2 26.3.1", "known_error": "In our only tests with gaps over 1 eV in r²SCAN, on three oxides and TiCoSb, whose gaps reach 2.2 eV, it fell short of all 14 measured coefficients, typically by a third."}, "notes": ["BoltzTraP2 interpolated the bands from 47 k-points that symmetry leaves distinct, and misses further points near the edges by about 1 meV.", "Each mass is that of one parabolic band with as many electrons and the same conductivity or Seebeck coefficient.", "The values without an axis are for grains of all orientations side by side.", "While one sign of carrier conducts, the coefficient depends on how the relaxation time changes with energy, and not on its length. The second set of values has scattering in proportion to the density of states, which in doped crystals missed measurements by more, nearly always falling short, and sometimes had the wrong sign.", "Doping only moves the Fermi level in the static crystal's bands, which is crude at 10²¹ per cm³. Phonon drag and polarons are left out, and whether the crystal can be so doped or so heated isn't calculated.", "The remaining notes are on the crystal's structure and ground state.", "In a wide-gap oxide of Ti, V, Nb, Ta, Mo or W, the gap in r²SCAN is typically 0 to 15% below the measured edge of absorption, by our tests."], "caution": "Some of these results are doubtful; see the notes after them.", "structure": {"cell": {"a": 8.577, "c": 20.561}, "sites": [["Mg", "3a", 0, 0, 0], ["Ti", "6c", 0, 0, 0.146], ["Ti", "6c", 0, 0, 0.3687], ["P", "18f", 0.008, 0.2925, 0.7461], ["O", "18f", 0.0124, 0.1922, 0.8081], ["O", "18f", 0.0091, 0.1904, 0.6865], ["O", "18f", 0.0218, 0.1964, 0.4191], ["O", "18f", 0.0276, 0.8433, 0.9241]], "relaxed_in": "r²SCAN", "starting_structure": "a calculated one from the Materials Project"}, "values": {"net_doping_per_cm3": [1e+18, 1e+19, 1e+20, 1e+21], "seebeck_coefficient_microvolt_per_K": {"300 K": [-763, -564, -366, -168], "600 K": [-824, -626, -427, -230], "900 K": [-855, -657, -458, -260]}, "seebeck_coefficient_with_scattering_by_density_of_states_microvolt_per_K": {"300 K": [-759, -560, -363, -173], "600 K": [-829, -631, -432, -236], "900 K": [-857, -658, -460, -261]}, "seebeck_coefficient_by_axis_microvolt_per_K": {"a": {"300 K": [-768, -570, -372, -175], "600 K": [-826, -628, -429, -231], "900 K": [-852, -654, -455, -256]}, "c": {"300 K": [-746, -548, -349, -147], "600 K": [-817, -618, -420, -225], "900 K": [-866, -667, -469, -274]}}, "conductivity_over_relaxation_time_1e18_per_ohm_m_s": {"300 K": [0.0011, 0.011, 0.11, 0.91], "600 K": [0.00069, 0.0069, 0.069, 0.64], "900 K": [0.00054, 0.0054, 0.054, 0.52]}, "conductivity_over_relaxation_time_by_axis_1e18_per_ohm_m_s": {"a": {"300 K": [0.0012, 0.012, 0.12, 1.0], "600 K": [0.0008, 0.008, 0.08, 0.75], "900 K": [0.00062, 0.0062, 0.062, 0.59]}, "c": {"300 K": [0.00084, 0.0084, 0.082, 0.69], "600 K": [0.00048, 0.0048, 0.048, 0.43], "900 K": [0.00038, 0.0038, 0.038, 0.36]}}, "fermi_level_above_the_conduction_band_bottom_eV": {"300 K": [-0.19, -0.13, -0.07, 0.0], "600 K": [-0.42, -0.3, -0.18, -0.06], "900 K": [-0.66, -0.48, -0.3, -0.12]}, "conductivity_mass_in_electron_masses": {"300 K": [26, 26, 27, 31], "600 K": [41, 41, 41, 44], "900 K": [52, 52, 52, 55]}, "seebeck_mass_in_electron_masses": {"300 K": [8.0, 8.0, 8.0, 7.2], "600 K": [6.5, 6.5, 6.4, 6.2], "900 K": [5.5, 5.5, 5.5, 5.3]}, "highest_power_factor_over_relaxation_time_1e10_W_per_m_K2_s": {"300 K": 2.6, "600 K": 3.4, "900 K": 3.5}, "doping_at_that_power_factor_per_cm3": {"300 K": 7e+20, "600 K": 1e+21, "900 K": 1e+21}, "seebeck_coefficient_at_that_power_factor_microvolt_per_K": {"300 K": -194, "600 K": -230, "900 K": -260}, "gap_of_these_bands_eV": 4.35}, "ground_state": {"method": "r²SCAN", "program": "dft", "energy_above_hull_meV_per_atom": 0, "magnetic_order": "none"}, "notes_on_the_results": {"notes": ["The electrons are so heavy that they may hop rather than move in bands, which the calculation assumes.", "The bands are r²SCAN's, corrected by a fit to HSE06's own levels at 34 k-points. Near the edges the fit misses a point that is left out of it by about 2 meV, on average.", "The bands have a gap of 4.35 eV, against a gap of 3.02 eV in r²SCAN with spin–orbit coupling.", "Within 0.3 eV of their bottom, the conduction bands have minima at Γ (one valley), at the zone-boundary point k = (0.5, 0, 0.5) (one valley, 0.07 eV higher), at the zone-boundary point k = (0, 0.5, 1) (3 valleys, 0.15 eV higher), at Γ (one valley, 0.18 eV higher) and further off at other points. Here k is in the reciprocal axes of the conventional cell. Valleys with a barrier of under 15 meV between them count as one.", "The highest power factor is sought among the dopings of 10¹⁷ to 10²¹ per cm³ that give the coefficient the carriers' own sign, and leave the Fermi level within 0.5 eV of the gap. At 600 and 900 K it is still rising at one of those limits."]}, "run_times": {"this_property": ["r²SCAN+SOC single point with band energies, 3 runs (35 atoms, 3×3×3 k-mesh): from 17 s (bands at 4 k-points) to 1.8 min (bands at 53 k-points) on 16 vCPUs (Intel Xeon), summing to 2.7 min.", "Gaussian-process model of a hybrid's correction to the bands, 3 runs: 1 to 2 s each on 4 vCPUs (AMD EPYC), summing to 4 s.", "HSE06+SOC single point with band energies, 4 runs (35 atoms, 2×2×2 k-mesh, light settings): from 2.5 min (bands at 6 k-points) to 5.5 min (bands at 9 k-points) on 32 vCPUs (Intel Xeon), summing to 15 min.", "BoltzTraP2, band interpolation and Boltzmann transport (35 atoms, 25 bands, 47 irreducible k-points): 6 s on 4 vCPUs (AMD EPYC).", "BoltzTraP2, band interpolation and search for valleys (35 atoms, 25 bands, 47 irreducible k-points): 2 s on 4 vCPUs (AMD EPYC).", "Together these used 8.6 vCPU-hours."]}}